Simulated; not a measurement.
{"formula": "BaAlGe", "space_group": "P6_3/mmc", "property": "optical response and colour of a metal", "method": {"name": "r²SCAN", "program": "dft", "known_error": "In our tests on 21 metals, its reflectance near 633 nm missed the measured one by 4 percentage points in the median, but by 19 to 28 in copper, TiN and AuAl₂, and in an earlier test by 38 in VN."}, "notes": ["The spectrum is that of independent particles, without local fields or spin–orbit coupling. The free electrons' damping isn't calculated, but taken as 0.1 eV. The transitions between bands are smeared by 0.1 eV, and their lifetimes, which would smooth peaks and dips, are left out.", "A reflectance is a flat surface's at normal incidence, and the colour is that of its mirror reflection in daylight. They and ε are means over polarisations. The film is free-standing and has that mean ε, and the sunlight is AM1.5G. The sphere is far smaller than the wavelength, and a value for a range is a mean over photon energy. The dip is the lowest clear local minimum from 390 to 750 nm, and its place is only rough.", "The lowest plasmon is taken as the first energy at which ε₁ rises through zero with an ε₂ under 2, or under 5 if that zero is sharp. The strongest peak of energy loss can lie far higher. Over 8 eV ε₁ often grazes zero, so the plasmon can be many eV wide, and another zero could have counted. Its energy hasn't been tested against measurement."], "values": {"unscreened_plasma_energy_of_free_electrons_eV": 3.36, "least_unscreened_plasma_energy_over_polarisations_eV": 2.4, "polarisation_of_plasmon_and_onset": "across c", "lowest_plasmon_eV": 11.26, "interband_onset_eV": null, "reflectance_percent": {"450 nm": 34, "550 nm": 42, "633 nm": 41, "650 nm": 40}, "permittivity_at_633_nm": {"ε1": 12, "ε2": 14}, "dip_in_reflectance": {"wavelength_nm": 460, "reflectance_percent": 34}, "interband_ε2": {"0.5 eV": 1.3, "0.75 eV": 1.8, "1 eV": 15, "1.25 eV": 9.0, "1.5 eV": 5.9, "2 eV": 14, "3 eV": 13, "5 eV": 7.3}, "colour_CIELAB": {"L*": 70, "a*": -2, "b*": 7, "C*": 7}, "sunlight_absorbed_by_an_opaque_piece_percent": 60, "daylight_through_a_10_nm_film_percent": 31, "width_of_hyperbolic_range_eV": 0.15, "absorption_of_a_small_sphere_in_water_um2_per_um3": {"400 to 700 nm": 12, "700 to 1350 nm": 7.5}, "mean_interband_ε2_from_800_to_2500_nm": 7.1}, "structure": {"cell": {"a": 4.348, "c": 20.846}, "sites": [["Ba", "2a", 0, 0, 0], ["Ba", "2b", 0, 0, 0.25], ["Al", "4f", "1/3", "2/3", 0.1269], ["Ge", "4f", "1/3", "2/3", 0.6229]], "relaxed_in": "r²SCAN", "starting_structure": "a calculated one from the Alexandria database"}, "ground_state": {"method": "r²SCAN", "program": "dft", "energy_above_hull_meV_per_atom": 0, "magnetic_order": "none"}, "notes_on_the_results": {"notes": ["The free electrons' plasma energy is 3.36 eV (3.8 across c and 2.4 along c). The plasmon is given for light polarised across c, where the crystal conducts best. That polarisation's ε₁ first rises through zero at 0.82 eV, but with an ε₂ of 5.6 that is too damped to count as a plasmon. The lowest zero that is sharp, or has little loss, is the plasmon at 11.26 eV. By axis, the lowest plasmons are: none under 8 eV (a zero at 0.82 eV is too damped) across c and 0.56 eV along c.", "Up to 8 eV, the mean ε₂ of the transitions between bands has local peaks of 14 at 1.0 eV, 14 at 2.2 eV and 15 at 3.2 eV. For light polarised across c, the ε₂ of the transitions between bands is already over 1 at 0.3 eV, the lowest energy that is looked at, so no onset is given. A clear window, in which it stays under 1 just above the plasmon, is looked for only where the plasmon lies under 5 eV.", "At 633 nm, by axis, ε is 15 + 17i across c and 5.3 + 7.2i along c. Depending on the polarisation, it reflects 46% across c and 30% along c, a contrast of 16 points.", "Between 0.5 and 5 eV, a small sphere of it in water absorbs with its most prominent peak at 0.78 eV, where its cross-section for each volume is 12 μm² per μm³ and ε is −3.4 + 4.9i for the polarisation that absorbs most. By 5 eV that cross-section has risen further, to 72. The sphere's plasmon needs ε₁ near −3.5 and a small ε₂.", "From 0.61 eV to 0.76 eV the crystal is hyperbolic: ε₁ is negative for one polarisation and positive for another, and in both larger in size than ε₂. The loss matters least at 0.66 eV, where ε is −15 + 5.8i across c and 7.4 + 2.6i along c. Its lower end is set by the positive ε₁, and just beyond it ε is 2.8 + 3.0i along c. Its upper end is set by the negative ε₁, and just beyond it ε is −4.2 + 4.8i across c."]}, "run_times": {"this_property": ["r²SCAN single point with independent-particle optics (12 atoms, 300 k-points, 169 bands, k·p interpolation between the k-points): 1.8 min on 4 vCPUs (AMD EPYC)."]}}